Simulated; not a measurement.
{"formula": "FeTe", "space_group": "P4/nmm", "property": "relaxed structure and ground state", "method": {"name": "AM05", "program": "VASP 6.6.1", "in_general": "The crystal is relaxed with density functional theory in VASP, a plane-wave PAW code, using AM05, a GGA functional, with spin. DFT starts from a learned potential's guess (PET-MAD or PET-OMat) where that lies near the starting structure, and from the starting structure too where the guess goes far. A few collinear magnetic orders are tried wherever a moment survives, and the relaxation keeps the starting symmetry unless such an order lowers it. All this is at 0 K, for perfectly ordered crystals, without zero-point energy, spin–orbit coupling, a Hubbard U or long-range dispersion forces. VASP gives the energies, forces and stresses, and our own optimiser moves the atoms and the cell, with the stress corrected for the finite cutoff.", "caveats": ["The ground state's runs didn't search the filling of the open d or f shell, so a state of lower energy, perhaps with a gap, may have been missed.", "Real crystals have extra Fe between the layers, as in Fe₁.₀₅Te. It is left out here."]}, "values": {"volume_Å3_per_atom": 21.82, "density_g_per_cm3": 6.98, "formation_energy_eV_per_atom": -0.02, "band_gap_eV": 0.0, "magnetic_order": "antiferromagnetic", "net_spin_moment_μB_per_formula_unit": 0.0, "largest_atomic_spin_moment_μB": 1.65}, "structure": {"origin_choice": 2, "cell": {"a": 3.691, "c": 6.408}, "sites": [["Fe", "2a", 0.75, 0.25, 0], ["Te", "2c", 0.25, 0.25, 0.2629]], "relaxed_in": "AM05", "starting_structure": "a calculated one from the Materials Project", "before_relaxation": {"space_group": "P4/nmm", "origin_choice": 2, "cell": {"a": 3.656, "c": 6.515}, "sites": [["Fe", "2a", 0.75, 0.25, 0], ["Te", "2c", 0.25, 0.25, 0.2797]]}}, "notes_on_the_results": {"notes": ["Relaxed FeTe: space group P4/nmm, 4 atoms in the primitive cell, 21.82 Å³ per atom, 6.98 g/cm³", "Neighbours: Fe has 4 Te at 2.50 Å and 4 Fe at 2.61 Å [FeTe₄ tetrahedron, angles 95 to 117°]. Te has 4 Fe at 2.50 Å.", "The strongest bonds, judged by their lengths, form layers, and the shortest contact between those is Te–Te at 4.01 Å.", "Formation energy: −0.020 eV per atom, from hcp Fe (space group P6_3/mmc, antiferromagnetic in AM05, unlike the real metal; AM05 puts this form 46 meV per atom lower than bcc Fe) and trigonal Te (space group P3_121).", "Magnetism: antiferromagnetic, with no net moment. Spins are opposed in half of the Fe–Fe pairs at 2.61 Å and in all at 3.69 Å. The spins form alternating (111) layers, 2.4 Å apart. The moments within atomic spheres, whose radii are about 0.4 of each atom's shortest bond and so grow with it, are Fe ±1.65 μB.", "This is the lowest state found from 17 collinear starts. On the structure relaxed from parallel spins, rougher runs with fewer k-points give the states these energies in meV per Fe, by the share of Fe–Fe pairs that are opposed: parallel, 0; none at 2.53 Å, none at 3.58 Å and half at 6.54 Å, +9.6; none at 2.53 Å, none at 3.58 Å and all at 6.54 Å, +16.3; half at 2.53 Å, half at 3.58 Å and all at 6.54 Å (2.0 μB on Fe), +30; this order (half at 2.53 Å, all at 3.58 Å and all at 6.54 Å), +54; all at 2.53 Å, none at 3.58 Å and all at 6.54 Å, +159. With each relaxed and with the full k-points, this state lies 5.2 meV per Fe below parallel spins. The list leaves out further states, from +34 up.", "This order strains the crystal by up to 1.7%, which is averaged out in the structure above.", "Band gap (AM05): none, so it is a metal. The density of states at the Fermi level, averaged over about 0.1 eV, is 0.52 per eV per atom."]}, "run_times": {"this_calculation": ["VASP, AM05 single point, 21 runs (light settings): from 15 s (4 atoms, 75 k-points, spin-polarised) to 2.0 min (8 atoms, 144 k-points, spin-polarised) on 16 vCPUs, summing to 20 min.", "VASP, AM05 single point, 3 runs (16 atoms, spin-polarised, light settings): from 3.5 min (128 k-points) to 46 min (98 k-points) on 32 vCPUs (AMD EPYC), summing to 53 min.", "The learned potential PET-OMat, finite-difference Hessian to precondition DFT's relaxation, 5 runs: from 13 s (4 atoms) to 18 s (8 atoms) on 4 vCPUs (AMD EPYC), summing to 74 s.", "VASP, AM05 relaxation, 5 runs: from 2.4 min (4 atoms, 216 k-points, 8 steps) to 12 min (8 atoms, 147 k-points, spin-polarised, 7 steps) on 16 vCPUs, summing to 33 min.", "VASP, AM05 single point with band energies (8 atoms, 256 k-points, bands at 115 k-points, spin-polarised): 6.9 min on 16 vCPUs (AMD EPYC).", "Together these used 45 vCPU-hours."]}}